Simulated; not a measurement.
{"formula": "Nb5Pd4As4", "space_group": "I4/m", "property": "phonon-limited electrical resistivity", "method": {"name": "Harmonic phonons and their coupling to the electrons by linear response in PBEsol, without spin–orbit coupling, and then the Boltzmann equation, whose result our own script scales to the converged plasma energy", "program": "dft", "known_error": "In our tests on 16 compounds, which were without spin–orbit coupling, it gave 0.45 to 1.6 times the measured resistivities, and typically 0.75 times."}, "notes": ["The mesh of phonons stands for a supercell 11 Å wide. The electrons' smearing of 0.4 eV, with which the phonons were calculated, can hide a weak charge-density wave. For the sums over the Fermi surface, the phonons and their coupling were interpolated onto a much denser mesh.", "The resistivity that is given without an axis is the inverse of the conductivity's mean over directions, the mean free path is a mean too, and the plasma energy a root mean square.", "In our tests on 19 superconductors, which were without spin–orbit coupling, λ in PBEsol missed the value inferred from experiment by a factor of 1.4 on average.", "It's in PBEsol since the DFT code's linear response in r²SCAN, as we've set it up, could have outlasted the time that we give a run."], "caution": "Some of these results are doubtful; see the notes after them.", "structure": {"cell": {"a": 10.549, "c": 3.78}, "sites": [["Nb", "2a", 0, 0, 0], ["Nb", "8h", 0.3119, 0.3819, 0], ["Pd", "8h", 0.1112, 0.5963, 0], ["As", "8h", 0.0659, 0.2444, 0]], "relaxed_in": "r²SCAN", "starting_structure": "a measured one from the Crystallography Open Database"}, "values": {"resistivity_300K_microohm_cm": 88, "resistivity_by_axis_300K_microohm_cm": {"a": 90, "c": 85}, "resistivity_rise_300K_percent_per_K": 0.36, "resistivity_77K_microohm_cm": 15, "resistivity_of_8nm_wire_along_best_of_three_axes_300K_microohm_cm": 110, "current_weighted_mean_free_path_300K_nm": 3.0, "drude_lifetime_300K_fs": 9.0, "electronic_thermal_conductivity_by_wiedemann_franz_300K_W_per_m_K": 8.3, "plasma_energy_eV": 2.5, "plasma_energy_by_axis_eV": {"a": 2.4, "c": 2.6}, "root_mean_square_fermi_speed_1e6_m_per_s": 0.27, "states_of_both_spins_at_fermi_level_per_eV_per_atom": 0.51, "electron_phonon_coupling_lambda": 0.51, "transport_electron_phonon_coupling": 0.5, "phonon_energy_below_which_half_of_the_transport_coupling_lies_meV": 15, "phonon_energy_below_which_half_of_the_resistivity_at_77K_lies_meV": 12}, "ground_state": {"method": "r²SCAN", "program": "dft", "energy_above_hull_meV_per_atom": 77, "magnetic_order": "none"}, "notes_on_the_results": {"notes": ["The values aren't for the structure given, but for the one to which it relaxes again in PBEsol, where its volume is 2.3% smaller.", "In μΩ cm, the resistivity is 1207 times the transport coupling, λ_tr, over the square of the plasma energy in eV, times 0.96 for how fully 300 K excites the phonons, and times 0.93 for the rest: the current favours the states that scatter least, and the bands change within kT of the Fermi level. The rise with temperature and the value at 77 K are by Ziman's formula, which at 77 K lay 10 to 80% above the full Boltzmann equation in our tests.", "The mean free path is so short that a real crystal's resistivity would begin to saturate, below the value given. The wire is a square one along c, the best of three directions at right angles, whose walls scatter every electron diffusely. Wires in other directions may differ: in our two tests on cubic metals, they gave up to 7% more in NiAl, and about twice as much in ReO₃.", "The mean free path isn't scaled to the converged plasma energy, and its convergence with the mesh for the Fermi surface wasn't checked. With an eighth of the points on the mesh for the Fermi surface, the resistivity comes out within 1%, and the wire's differs by 1%. The full mesh's density of states is within 3% of the converged one. The phonons' own mesh wasn't refined. The phonons were calculated directly at none of the wavevectors that would double the primitive cell, so an instability there could be missed."]}, "run_times": {"this_property": ["PBEsol single point, 2 runs (13 atoms): 7 s (48 k-points) and 32 s (648 k-points) on 4 vCPUs (Intel Xeon).", "PBEsol relaxation (13 atoms, 180 k-points, 6 steps): 13 s on 16 vCPUs (Intel Xeon).", "PBEsol DFPT electron–phonon coupling with its ground state, Boltzmann resistivity and Eliashberg equations (13 atoms, 9×9×9 k-mesh, 3×3×3 q-mesh, 22×22×22 fine k- and q-mesh): 6.4 h on 60 vCPUs (Intel Xeon).", "Together these used 382 vCPU-hours."]}}